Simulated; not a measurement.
{"material": "amorphous Sb₅₁Te₄₉", "family": "selector and phase-change alloys", "design": {"base": "Sb", "second": "Te", "second_percent": 49, "third": null, "third_percent": 0, "fourth": null, "fourth_percent": 0}, "nominal_atomic_percent": {"Sb": 51.0, "Te": 49.0}, "method": "A learned potential (a NEP) cooled 6 melts of about 99 atoms (starting temperature 1200 K) at 0.7 to 6.3 K/ps, under 0.3 GPa, and another, PET-MAD, annealed them. r²SCAN+rVV10 then relaxed each glass's atoms and volume at 0 K. The melts were cooled under a load, which was chosen to bring six trial glasses near their measured densities. So fast a quench leaves more disorder than a real glass has, and the composition may really crystallise or unmix. The cells were relaxed in r²SCAN+rVV10 at one k-point, without spin, first by VASP and then more tightly by our DFT code, which moved a cell's atoms by up to 0.90 Å. The density, the neighbours, the spectrum and HSE06's levels are our DFT code's, of the cells as it left them. The moduli, the formation energy and any dielectric constant are VASP's, of the cells as VASP had left them. A cell counts as relaxed if no force is over 0.15 eV/Å. A learned potential proposes how the ions follow a strain or a field, and directions in which it slides are pinned. That can leave one cell's modulus a fifth too high. The moduli are Voigt's averages, an upper bound. Neighbours are counted within 0.4 Å of the sum of their covalent radii but not across four-membered rings, and their means are over the atoms. The mean bond length averages each kind of bond's median. The formation energy is from the elements' crystals and molecules, whose runs had their own cutoff and k-meshes, with no correction. The electrons' responses are plain r²SCAN's. The spectrum is our DFT code's, of independent electrons on a 2×2×2 mesh, with the empty bands raised by HSE06's shift. Tauc's line is fitted where α is 100,000 to 400,000 per cm. The index is at 1550 nm, from that spectrum alone. The index leaves out the defects' absorption, below the Tauc gap or under 0.25 eV in r²SCAN. A nearly gapless cell's index can be a fifth from the others'. The gap between a cell's HSE06 levels is left out where its gap at Γ in r²SCAN+rVV10 is under 0.25 eV, as such a cell may have a lower state with spin. In plain r²SCAN the mean gap of the cells whose HSE06 gaps are given is 0.54 eV at Γ, but 0.39 eV on the spectrum's mesh, so a gap at Γ can overstate a cell's band gap.", "check_against_measurements": {"summary": "Against measurements on chalcogenide films and glasses, this method's mean error, and its root-mean-square error in a change, were: density 3% low and 4% (32 cases, and 1 with no value); Young's modulus 14% low and 20% (32 cases); index 7% high and 11% (18 cases); dielectric constant κ 4% high and 24% (8 cases, and 2 with no value); Tauc gap 22% low and 29% (27 cases). Over amorphous materials of all sorts, they were 1% high and 2% for 50 bond lengths, and 1% high and 13% for 53 coordination numbers. Between like materials the Tauc gap did no better than predicting no change. There were too few cases to judge dielectric constant κ. No formation energy or thermal conductivity was compared. The check didn't have our DFT code's relaxation, spectra and levels, so the errors with those are untested.", "properties": {"density": {"bar": "met", "least_change_taken_as_resolved": "10%"}, "Young's modulus": {"bar": "missed, with an error in a change of 20%, against a bar of 13% and 44% for predicting no change", "least_change_taken_as_resolved": "22%"}, "refractive index": {"bar": "missed, with an error in a change of 11%, against a bar of 3.5% and 22% for predicting no change", "least_change_taken_as_resolved": "13%"}, "mean bond length": {"bar": "missed, with an error in a change of 2.7% among films, against a bar of 2% and 22% for predicting no change", "least_change_taken_as_resolved": "4%"}, "mean coordination number": {"bar": "missed, with an error in a change of 13% (15% among films), against a bar of 10% and 69% for predicting no change", "least_change_taken_as_resolved": "17%"}}, "failed": {"Tauc gap, between like materials": "an error in a change of 29%, against a bar of 9% and 24% for predicting no change"}}, "density_g_per_cm3": {"mean": 5.914, "standard_error": 0.038, "cells": 4}, "youngs_modulus_gpa": null, "refractive_index": {"mean": 5.25, "standard_error": 0.12, "cells": 4}, "tauc_gap_ev": {"mean": 0.599, "standard_error": 0.023, "cells": 4}, "mean_coordination": {"mean": 2.737, "standard_error": 0.092, "cells": 4}, "mean_bond_length_angstrom": {"mean": 2.89, "standard_error": 0.011, "cells": 4}, "formation_energy_ev_per_atom": {"mean": 0.026, "standard_error": 0.004, "cells": 4}, "reuss_lower_bound_on_youngs_modulus_gpa": null, "neighbours": {"Sb": {"Sb": {"number": 1.188, "median_distance_angstrom": 2.922}, "Te": {"number": 2.069, "median_distance_angstrom": 2.882}}, "Te": {"Sb": {"number": 2.155, "median_distance_angstrom": 2.882}, "Te": {"number": 0.041, "median_distance_angstrom": 2.806}}}, "spectrum": {"note": "Near and below the gap it includes the defect states that so fast a quench leaves. There one cell's transition can dominate, and so coarse a mesh can exaggerate it.", "photon_energy_ev": [0.1, 0.6, 1.1, 1.6, 2.1, 2.6, 3.1, 3.6], "epsilon_2": [0.0, 2.256, 11.391, 20.626, 25.346, 23.963, 19.879, 15.793]}, "each_cells_hse06_gap_between_levels_at_gamma_ev": [0.671, 0.744, null, 0.795], "hse06_shift_of_the_spectrum_ev": 0.231, "each_cells_refractive_index": [5.118, 5.084, 5.594, 5.193], "notes_on_the_results": {"why_null": "Values of youngs_modulus_gpa and reuss_lower_bound_on_youngs_modulus_gpa that aren't known to be sound are left out.", "remarks": ["3 of the 6 melts showed Bragg peaks at first, and ended amorphous only when cooled again, faster.", "2 of the 6 melts ended with crystallites or stacked layers, and are left out.", "Cell 3 gave no response to a field. The electrons didn't reach self-consistency.", "Cell 4 gave no response to a field. As VASP had left it, its gap in r²SCAN is under 0.25 eV, which is too narrow for a finite field.", "Cell 5 gave no elastic constants. They came out unstable, which this method's noise can cause.", "HSE06's highest filled and lowest empty levels at Γ may be a defect's.", "HSE06's shift is how much further apart it puts the six levels on each side of the gap, on average, than r²SCAN does.", "Tauc's line is fitted to the cells' mean r²SCAN spectrum of independent electrons, raised by HSE06's shift, where α is 100,000 to 400,000 cm⁻¹.", "The cells that have a spectrum have a mean density of 5.914 g/cm³.", "These cells' mean spectrum absorbs at the index's wavelength (α is about 40,000 cm⁻¹), so that figure is the real part."]}, "run_times": ["melt and quench on a learned NEP in LAMMPS, and an anneal on PET-MAD-S 1.6, 6 runs (98 to 102 atoms): 943 to 1,373 s each on 4 vCPUs (AMD EPYC).", "r²SCAN+rVV10 relaxation in our DFT code, 4 runs (98 to 102 atoms): 97 to 251 s each on 8 vCPUs (AMD EPYC, Intel Xeon).", "r²SCAN optical spectrum and HSE06 levels in our DFT code, 4 runs (98 to 102 atoms): 117 to 410 s each on 16 vCPUs (AMD EPYC, Intel Xeon)."]}